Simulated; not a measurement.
{"formula": "Cr2AlC", "space_group": "R-3m", "property": "magnetic moments under pressure", "method": {"name": "r²SCAN, from cells of slightly less and more volume with the shape and atoms relaxed, at 0 K", "program": "dft", "known_error": "In our tests of r²SCAN on three strongly magnetic metals, the net moment's fall with pressure was within 12% of the measured one in two of them, but three times too small in YFe₂, and in 29 crystals whose d ln m/d ln V was 1 or more, another meta-GGA found no magnetic order in half, and typically differed by a factor of two in the rest."}, "notes": ["r²SCAN can give V, Cr or Mn moments that are too large, or that the real metal lacks, and may then make it far too soft. In one test, on ten metals in which a third or more of the atoms were of those elements and had at least 1 μB, three bulk moduli were 24 to 43% below the measured ones, and the rest within 18%.", "The remaining notes are on the crystal's structure and ground state.", "r²SCAN puts the magnetic metals Cr, Fe and Co too low in energy beside many of their compounds, so one that has been made can seem unstable, most of all where that element is among its competing phases.", "r²SCAN can give a metal moments that are too large, or that the real one lacks, and can choose the wrong order."], "caution": "Some of these results are doubtful; see the notes after them.", "structure": {"cell": {"a": 2.922, "c": 19.261}, "sites": [["Cr", "6c", 0, 0, 0.2218], ["Al", "3a", 0, 0, 0], ["C", "3b", 0, 0, 0.5]], "relaxed_in": "r²SCAN", "starting_structure": "a calculated one from the Alexandria database"}, "values": {"log_moment_slope_with_log_volume": 1.46, "hydrostatic_bulk_modulus_GPa": 136}, "measured": ["Measured on Cr2AlC (MAX 211): bulk modulus 166 GPa (anvil cell compression).", "Measured on Cr2AlC (P63/mmc): bulk modulus 138 GPa (polycrystal, ultrasonic speeds of sound).", "Measured on Cr2AlC (P63/mmc): bulk modulus 166 GPa (compression in a diamond-anvil cell)."], "ground_state": {"method": "r²SCAN", "program": "dft", "energy_above_hull_meV_per_atom": 55, "magnetic_order": "antiferromagnetic"}, "notes_on_the_results": {"notes": ["With 2% less and more volume (steps of 0.02 in ln V), and the shape and atoms relaxed, in the same magnetic order, the pressure changes by +2.79 and −2.64 GPa, which is a bulk modulus of 136 GPa. Each 1% of volume changes a by 0.34% and c by 0.32%.", "The integral of the spin density's size, which is 1.15 μB per atom, changes by −3.04% when squeezed and by +2.78% when stretched, so d ln m/d ln V is 1.46.", "Its elastic constants give a hydrostatic bulk modulus of 146 GPa instead, so the modulus and any slopes are rough.", "The remaining notes are on the crystal's structure and ground state.", "The crystal lies 55 meV per atom above another structure of this formula, one from the Materials Project in space group P6_3/mmc."]}, "run_times": {"this_property": ["r²SCAN relaxation in a fixed cell, 5 runs (8 atoms, 1,323 k-points, spin-polarised): from 7 s (1 step) to 14 s (3 steps) on 16 vCPUs (AMD EPYC), summing to 55 s."]}}